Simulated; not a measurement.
{"formula": "AlN", "space_group": "P6_3mc", "property": "band gap", "method": {"name": "HSE06, without phonons or spin–orbit coupling, but for the values that name the coupling", "program": "dft"}, "notes": ["The remaining notes are on the crystal's structure and ground state.", "A crystal with this formula and space group has been made, but this one began from another, predicted structure, and needn't have the same arrangement of atoms."], "values": {"band_gap_eV": 5.31, "gap_type": "indirect", "valence_top_at": "Γ", "conduction_bottom_at": "M", "least_direct_gap_eV": 5.57, "least_direct_gap_at": "Γ", "band_gap_with_spin_orbit_eV": 5.31}, "measured": ["Measured on AlN (4H, P63mc): band gap 5.9 eV (film, 298 K, approximate value, epitaxial layer on 4H-SiC, reflectance spectra)."], "structure": {"cell": {"a": 3.097, "c": 10.034}, "sites": [["Al", "2a", 0, 0, 0], ["Al", "2b", "1/3", "2/3", 0.2489], ["N", "2a", 0, 0, 0.3105], ["N", "2b", "1/3", "2/3", 0.0605]], "relaxed_in": "r²SCAN", "starting_structure": "a calculated one from the Open Quantum Materials Database"}, "ground_state": {"method": "r²SCAN", "program": "dft", "energy_above_hull_meV_per_atom": 13, "band_gap_eV": 4.67, "magnetic_order": "none"}, "notes_on_the_results": {"notes": ["Spin–orbit coupling doesn't change the gap in r²SCAN on this structure, and so is taken not to change HSE06's.", "The remaining notes are on the crystal's structure and ground state.", "The crystal lies 13 meV per atom above another structure of this formula, a measured one (COD 9008860) in space group P6_3mc too but with its atoms arranged differently."], "on_the_method": {"known_error": "In our tests on crystals other than halides to which it gave 4 to 6 eV, HSE06 missed 14 measured band gaps by 0.4 eV on average, nearly always too narrow, and 28 edges of absorption by as much, either way."}}, "run_times": {"this_property": ["HSE06 single point (8 atoms, 72 k-points): 5 s on 16 vCPUs (AMD EPYC).", "r²SCAN+SOC single point with band energies (8 atoms, 192 k-points, with a search for the band edges over many further k-points): 6 s on 16 vCPUs (AMD EPYC).", "Together these used 2.9 vCPU-minutes.", "Of these, the runs added for a study of the band edges with spin–orbit coupling (methods run: r²SCAN+SOC) used 96 vCPU-seconds.", "A calculation may also rest on runs that weren't added for it."]}}